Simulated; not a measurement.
{"formula": "C18H22I2N2O7", "space_group": "C2", "property": "electric field gradients and quadrupole couplings", "method": {"name": "r²SCAN+rVV10", "program": "dft", "known_error": "In our tests on 74 crystals, 83 quadrupole couplings of various elements lay typically 10% from the measured ones, and within 25% four times in five, though small ones can be far off."}, "notes": ["The gradients are for atoms at rest. Vzz is the tensor's principal value of largest size. A coupling is the size of eQVzz/h, for the isotope's tabulated quadrupole moment Q (Stone, IAEA, INDC(NDS)-0833, 2021). A site's number counts its element's sites in the structure's order.", "Spin–orbit coupling is left out, which can move the gradients at and beside I. In our tests it moved some heavy elements' by next to nothing, and Bi's in Bi₂Se₃ by over half.", "Our tests had no ²H, and no ¹⁴N in a molecule. Where water or a CH₃, NH₃ or NH₄ group turns, a measured coupling is an average, and can be far smaller.", "The remaining notes are on the crystal's structure and ground state.", "In a crystal of molecules, the gap in r²SCAN+rVV10 was typically 35 to 45% narrower than by G₀W₀ in our tests."], "caution": "Some of these results are doubtful; see the notes after them.", "values": {"sites": {"C1": {"Vzz_1e21_V_per_m2": 1.33, "asymmetry": 0.91}, "C2": {"Vzz_1e21_V_per_m2": 2.59, "asymmetry": 0.16}, "C3": {"Vzz_1e21_V_per_m2": 2.07, "asymmetry": 0.47}, "C4": {"Vzz_1e21_V_per_m2": 3.57, "asymmetry": 0.19}, "C5": {"Vzz_1e21_V_per_m2": -2.59, "asymmetry": 0.87}, "C6": {"Vzz_1e21_V_per_m2": 3.89, "asymmetry": 0.3}, "C7": {"Vzz_1e21_V_per_m2": 2.66, "asymmetry": 0.17}, "C8": {"Vzz_1e21_V_per_m2": -3.04, "asymmetry": 0.11}, "C9": {"Vzz_1e21_V_per_m2": 2.03, "asymmetry": 0.35}, "H1": {"Vzz_1e21_V_per_m2": 2.71, "asymmetry": 0.05, "isotope": "2H", "quadrupole_coupling_size_MHz": 0.187, "highest_NQR_line_MHz": 0.142}, "H2": {"Vzz_1e21_V_per_m2": 3.69, "asymmetry": 0.13, "isotope": "2H", "quadrupole_coupling_size_MHz": 0.255, "highest_NQR_line_MHz": 0.199}, "H3": {"Vzz_1e21_V_per_m2": 2.71, "asymmetry": 0.03, "isotope": "2H", "quadrupole_coupling_size_MHz": 0.187, "highest_NQR_line_MHz": 0.142}, "H4": {"Vzz_1e21_V_per_m2": 2.82, "asymmetry": 0.08, "isotope": "2H", "quadrupole_coupling_size_MHz": 0.195, "highest_NQR_line_MHz": 0.15}, "H5": {"Vzz_1e21_V_per_m2": 2.65, "asymmetry": 0.08, "isotope": "2H", "quadrupole_coupling_size_MHz": 0.183, "highest_NQR_line_MHz": 0.141}, "H6": {"Vzz_1e21_V_per_m2": 1.95, "asymmetry": 0.06, "isotope": "2H", "quadrupole_coupling_size_MHz": 0.135, "highest_NQR_line_MHz": 0.103}, "H7": {"Vzz_1e21_V_per_m2": 2.86, "asymmetry": 0.07, "isotope": "2H", "quadrupole_coupling_size_MHz": 0.198, "highest_NQR_line_MHz": 0.152}, "H8": {"Vzz_1e21_V_per_m2": 3.02, "asymmetry": 0.02, "isotope": "2H", "quadrupole_coupling_size_MHz": 0.209, "highest_NQR_line_MHz": 0.158}, "H9": {"Vzz_1e21_V_per_m2": 3.11, "asymmetry": 0.04, "isotope": "2H", "quadrupole_coupling_size_MHz": 0.215, "highest_NQR_line_MHz": 0.164}, "H10": {"Vzz_1e21_V_per_m2": 2.84, "asymmetry": 0.08, "isotope": "2H", "quadrupole_coupling_size_MHz": 0.196, "highest_NQR_line_MHz": 0.151}, "H11": {"Vzz_1e21_V_per_m2": 2.44, "asymmetry": 0.16, "isotope": "2H", "quadrupole_coupling_size_MHz": 0.169, "highest_NQR_line_MHz": 0.133}, "O1": {"Vzz_1e21_V_per_m2": -13.5, "asymmetry": 0.83, "isotope": "17O", "quadrupole_coupling_size_MHz": 8.33, "highest_NQR_line_MHz": 2.27}, "O2": {"Vzz_1e21_V_per_m2": -11.9, "asymmetry": 0.65, "isotope": "17O", "quadrupole_coupling_size_MHz": 7.35, "highest_NQR_line_MHz": 2.06}, "O3": {"Vzz_1e21_V_per_m2": 14.4, "asymmetry": 0.59, "isotope": "17O", "quadrupole_coupling_size_MHz": 8.91, "highest_NQR_line_MHz": 2.52}, "O4": {"Vzz_1e21_V_per_m2": -12.3, "asymmetry": 0.61, "isotope": "17O", "quadrupole_coupling_size_MHz": 7.59, "highest_NQR_line_MHz": 2.14}, "N": {"Vzz_1e21_V_per_m2": 2.2, "asymmetry": 0.84, "isotope": "14N", "quadrupole_coupling_size_MHz": 1.09, "highest_NQR_line_MHz": 1.04}, "I": {"Vzz_1e21_V_per_m2": 110, "asymmetry": 0.09, "Vzz_axis": "towards a neighbouring C", "isotope": "127I", "quadrupole_coupling_size_MHz": 1835, "highest_NQR_line_MHz": 550}}}, "structure": {"cell": {"a": 18.594, "b": 5.871, "c": 9.484, "beta": 91.02}, "sites": [["C", "4c", 0.0733, 0, 0.237], ["C", "4c", 0.094, 0.2197, 0.4616], ["C", "4c", 0.1115, 0.0339, 0.3768], ["C", "4c", 0.1197, 0.0461, 0.1076], ["C", "4c", 0.1254, 0.2455, 0.5946], ["C", "4c", 0.1562, 0.2779, 0.1196], ["C", "4c", 0.1628, 0.8792, 0.4278], ["C", "4c", 0.1778, 0.093, 0.6437], ["C", "4c", 0.197, 0.911, 0.5574], ["H", "4c", 0.0272, 0.1146, 0.2292], ["H", "4c", 0.0348, 0.5656, 0.0449], ["H", "4c", 0.0524, 0.8265, 0.2287], ["H", "4c", 0.0541, 0.3411, 0.4242], ["H", "4c", 0.0856, 0.0406, 0.0126], ["H", "4c", 0.1537, 0.7019, 0.1046], ["H", "4c", 0.1748, 0.7262, 0.3684], ["H", "4c", 0.2017, 0.8737, -0.0011], ["H", "4c", 0.2155, 0.8861, 0.1682], ["H", "4c", 0.2365, 0.7889, 0.5958], ["H", "4c", 0.2373, -0.0124, 0.8015], ["O", "2a", 0, 0.6677, 0], ["O", "4c", 0.1163, 0.4489, 0.1272], ["O", "4c", 0.2071, 0.1229, 0.7737], ["O", "4c", 0.224, 0.2782, 0.127], ["N", "4c", 0.1756, 0.8669, 0.0933], ["I", "4c", 0.0873, 0.4924, 0.7349]], "relaxed_in": "r²SCAN+rVV10", "starting_structure": "a measured one from the Crystallography Open Database"}, "ground_state": {"method": "r²SCAN+rVV10", "program": "dft", "energy_above_hull_meV_per_atom": 198, "magnetic_order": "none"}, "notes_on_the_results": {"notes": ["Among the atoms of I, Vzz lies along 2 different directions.", "By Löwdin's projections, I's p orbital along the axis of Vzz holds 1.09 electrons, and the two across it 1.94 each on average. These counts move charge from anions to cations, so they compare only between sites with like neighbours, and to about 0.03 electron. In our tests such counts followed large changes of a gradient, but not always those of about 10%.", "Where the asymmetry is near 1, Vzz's sign and axis say little."]}, "run_times": {"this_property": ["r²SCAN+rVV10 single point with electric field gradients (51 atoms, 80 k-points): 26 s on 16 vCPUs (AMD EPYC).", "r²SCAN+rVV10 single point (51 atoms, 80 k-points): 42 s on 16 vCPUs (AMD EPYC).", "Together these used 18 vCPU-minutes."]}}